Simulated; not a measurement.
{"formula": "NbMnFeGe", "space_group": "F-43m", "property": "Bader charges", "method": {"name": "r²SCAN, with Bader's analysis of the density", "program": "our DFT code", "known_error": "In our tests on over 100 crystals, our DFT code's and VASP's mean charges of an element differed by 0.01 e in the median, and by about 0.3 e at most, in perchlorates, where our DFT code's match a calculation with all the electrons."}, "notes": ["A Bader charge is not an oxidation state: in a salt it's usually smaller, and in an alloy it also counts how the atoms share the space.", "Our own script averages the atoms' charges, and gives any maximum of the density on a bond between two like atoms of a non-metal or metalloid to those atoms.", "Electrons between the atoms, as in an electride, count as an atom's unless the density has a maximum there.", "The remaining notes are on the crystal's structure and ground state.", "r²SCAN puts the magnetic metals Cr, Fe and Co too low in energy beside many of their compounds, so one that has been made can seem unstable, most of all where that element is among its competing phases.", "r²SCAN can give a metal moments that are too large, or that the real one lacks, and can choose the wrong order."], "caution": "The crystal's structure or ground state is in some doubt; see the notes after the results.", "values": {"mean_charges_e": {"Nb": 0.73, "Mn": 0.03, "Fe": -0.15, "Ge": -0.61}, "mean_basin_volumes_Å3": {"Nb": 14.2, "Mn": 12.0, "Fe": 12.3, "Ge": 16.1}}, "structure": {"cell": {"a": 6.023}, "sites": [["Nb", "4a", 0, 0, 0], ["Mn", "4c", 0.25, 0.25, 0.25], ["Fe", "4d", 0.75, 0.75, 0.75], ["Ge", "4b", 0.5, 0.5, 0.5]], "relaxed_in": "r²SCAN", "starting_structure": "a calculated one from the Open Quantum Materials Database"}, "ground_state": {"method": "r²SCAN", "program": "our DFT code", "energy_above_hull_meV_per_atom": 267, "magnetic_order": "antiferromagnetic"}, "notes_on_the_results": {"notes": ["The remaining notes are on the crystal's structure and ground state.", "In its magnetic order, a distortion strains the crystal by up to 1.4%, which is averaged out in the structure that is given."]}, "run_times": {"this_property": ["Our DFT code, r²SCAN single point with Bader charges (8 atoms, 2,048 k-points, spin-polarised): 93 s on 16 vCPUs (AMD EPYC)."]}}